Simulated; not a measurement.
{"formula": "BaCu3", "space_group": "Pmmn", "property": "electric field gradients and quadrupole couplings", "method": {"name": "r²SCAN", "program": "dft", "known_error": "In our tests on 74 crystals, 83 quadrupole couplings of various elements lay typically 10% from the measured ones, and within 25% four times in five, though small ones can be far off."}, "notes": ["The gradients are for atoms at rest. Vzz is the tensor's principal value of largest size. A coupling is the size of eQVzz/h, for the isotope's tabulated quadrupole moment Q (Stone, IAEA, INDC(NDS)-0833, 2021). A site's number counts its element's sites in the structure's order."], "caution": "Some of these results are doubtful; see the notes after them.", "values": {"sites": {"Ba": {"Vzz_1e21_V_per_m2": -13.1, "asymmetry": 0.25, "isotope": "137Ba", "quadrupole_coupling_size_MHz": 74.5, "highest_NQR_line_MHz": 37.7}, "Cu1": {"Vzz_1e21_V_per_m2": 5.08, "asymmetry": 0.18, "Vzz_axis": "along c", "isotope": "63Cu", "quadrupole_coupling_size_MHz": 27.0, "highest_NQR_line_MHz": 13.6}, "Cu2": {"Vzz_1e21_V_per_m2": 7.2, "asymmetry": 0.02, "Vzz_axis": "at 82° to its shortest bond (to Cu)", "isotope": "63Cu", "quadrupole_coupling_size_MHz": 38.3, "highest_NQR_line_MHz": 19.1}}}, "structure": {"origin_choice": 2, "cell": {"a": 4.211, "b": 6.861, "c": 5.894}, "sites": [["Ba", "2a", 0.25, 0.25, 0.1165], ["Cu", "2b", 0.25, 0.75, 0.3909], ["Cu", "4e", 0.25, 0.0655, 0.5908]], "relaxed_in": "r²SCAN", "starting_structure": "a calculated one from the Alexandria database"}, "ground_state": {"method": "r²SCAN", "program": "dft", "energy_above_hull_meV_per_atom": 13, "magnetic_order": "none"}, "notes_on_the_results": {"notes": ["By Löwdin's projections, Cu1's d orbitals hold 9.79 electrons, and dxy + dx²−y² − (dxz + dyz)/2 − dz² is −0.02, with z along the axis of Vzz; Cu2's d orbitals hold 9.78 electrons, and dxy + dx²−y² − (dxz + dyz)/2 − dz² is −0.01, with z along the axis of Vzz. These counts move charge from anions to cations, so they compare only between sites with like neighbours, and to about 0.03 electron. A positive imbalance makes Vzz more positive, but uneven p orbitals, which aren't counted, often outweigh it.", "At Ba, a coarser mesh of k-points may change the gradient by up to a quarter, or by 0.04 × 10²¹ V/m² where it is small.", "The remaining notes are on the crystal's structure and ground state.", "The crystal lies 13 meV per atom above another structure of this formula, one from Alexandria in space group R-3m."]}, "run_times": {"this_property": ["r²SCAN single point with electric field gradients, 2 runs (8 atoms): 12 s (1,078 k-points) and 15 s (2,240 k-points) on 16 vCPUs (AMD EPYC).", "r²SCAN single point (8 atoms, 480 k-points): 61 s on 4 vCPUs (Intel Xeon).", "Together these used 11 vCPU-minutes."]}}